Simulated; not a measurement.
{"formula": "Zr4NbTe4", "space_group": "I4/m", "property": "orbital make-up of the electronic states", "method": {"name": "r²SCAN, with Löwdin's projections of the states", "program": "our DFT code", "known_error": "In our tests on 61 crystals, our DFT code and VASP agreed within 0.05 eV on a centre and 1 point on a share nine times in ten, but another choice of orbitals often changes a share by 10 to 60% of itself, and typically moves a centre by 0.1 eV, or by 0.3 for an early metal's d and 0.7 for a metal's p."}, "notes": ["Our DFT code projects the states on free atoms' orbitals, made orthogonal by Löwdin's method, and our own script averages over energy, so counts and shares are approximate.", "A shell's centre is the mean energy of the middle 80% of its filled states, over all its element's atoms, and its marks are the means around their 10% and 90% points. Its count includes its share of the bonds, so a formally empty shell has one too.", "Energies are from the Fermi level, and states are counted down to −17 eV. A shell may have gaps between its marks, so its centre is a mean and needn't be a level. Weight in a distant band can pull a mark far out, and the centre too.", "Densities of states are of both spins, and are converged to about 5%, except beside narrow peaks and in dips. Those at the Fermi level are averaged over about 0.1 eV, so beside a steep edge they take in its tail.", "The rest of the states lies in shells that aren't named, such as most elements' outer s, or in no orbital, as between the atoms. Most metals' empty p shells aren't projected on, so their neighbours' counts and shares take in part of that weight.", "These states are calculated without spin–orbit coupling, which would split Te 5p."], "structure": {"cell": {"a": 10.719, "c": 3.898}, "sites": [["Zr", "8h", 0.3145, 0.377, 0], ["Nb", "2a", 0, 0, 0], ["Te", "8h", 0.0561, 0.2803, 0]], "relaxed_in": "r²SCAN", "starting_structure": "a calculated one, made by putting other elements into a structure from the Materials Project or the Crystallography Open Database and relaxing it with the learned potential PET-OMat"}, "values": {"filled_shells": {"Zr 4d": {"electrons_per_atom": 3.3, "centre_eV": -2.19, "lower_mark_eV": -6.4, "upper_mark_eV": -0.4}, "Nb 4d": {"electrons_per_atom": 4.4, "centre_eV": -1.66, "lower_mark_eV": -4.4, "upper_mark_eV": -0.6}, "Te 5s": {"electrons_per_atom": 1.7, "centre_eV": -12.33, "lower_mark_eV": -12.8, "upper_mark_eV": -10.0}, "Te 5p": {"electrons_per_atom": 4.3, "centre_eV": -4.09, "lower_mark_eV": -5.6, "upper_mark_eV": -2.4}}, "states_at_the_fermi_level_per_eV_per_atom": 0.46, "mean_states_per_eV_per_atom_in_ranges_from_the_fermi_level": {"−1.5 to 0 eV": 0.79, "−0.3 to 0 eV": 0.48, "0 to 0.3 eV": 0.43, "0 to 1.5 eV": 0.56}, "shares_at_the_fermi_level_percent": {"Zr 4d": 75, "Nb 4d": 11, "Te 5p": 8, "the rest": 6}, "states_at_the_fermi_level_per_eV_per_atom_of_its_element": {"Zr 4d": 0.77, "Nb 4d": 0.46, "Te 5s": 0.004, "Te 5p": 0.083}}, "ground_state": {"method": "r²SCAN", "program": "our DFT code", "energy_above_hull_meV_per_atom": 0, "magnetic_order": "none"}, "notes_on_the_results": {"notes": ["Within 1.5 eV of the Fermi level the density of states, per eV and atom and averaged over about 0.1 eV, is highest (1.36) at −1.00 eV. It stays above half of that from −1.38 to −0.43 eV. Within 1.5 eV of the Fermi level it is lowest (0.40) at +0.65 eV."]}, "run_times": {"this_property": ["Our DFT code, r²SCAN single point with density of states (9 atoms, 10×10×10 k-mesh, 18×18×18 k-mesh for the density of states): 66 s on 16 vCPUs (AMD EPYC)."]}}